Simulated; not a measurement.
{"formula": "BaOsCl6", "space_group": "R-3m", "property": "relaxed structure and formation energy", "method": {"name": "r²SCAN+rVV10", "program": "dft"}, "notes": ["A learned potential took the relaxation's first steps, and DFT finished it. No distortion of lower symmetry was looked for, except any that an order of spins or orbitals brings, so the crystal may be unstable against one.", "The values with spin–orbit coupling rest on a further run, with no atom moved and the spins started along c. All the others leave it out.", "The hull is built from a list of measured and predicted phases of these elements, in the same method. Most of those were relaxed by a learned potential and then loosely by DFT, which in a few left the potential's cell as it was.", "In our tests the cohesive energies of 22 transition metals missed by 0.4 eV per atom on average, and a compound carries its elements' errors in proportion.", "The formation energy is relative to bcc Ba, hcp Os and Cl₂ molecules.", "Our list of phases has no other structure of this formula, so none was compared.", "Its gap is called direct or indirect in the zone of the magnetic cell, which is twice as large as the crystal's primitive cell and folds its bands.", "Without a U, the gap in r²SCAN+rVV10 of a compound with moments on an open d shell can be several times too narrow.", "With spin–orbit coupling a gap in r²SCAN+rVV10 is usually too narrow, so it needn't be nearer the real one than the gap without.", "The magnetic orders were compared without spin–orbit coupling, which is strong on Os, and can change which is lowest.", "r²SCAN+rVV10 can choose the wrong magnetic order, or give one to a crystal that really has none."], "caution": "Some of these results are doubtful; see the notes after them.", "values": {"formation_energy_eV_per_atom": -1.54, "energy_above_hull_meV_per_atom": 19, "cohesive_energy_eV_per_atom": 3.88, "band_gap_eV": 0.57, "gap_is_direct": false, "least_direct_gap_eV": 0.59, "density_g_per_cm3": 4.45, "volume_Å3_per_atom": 25.21, "magnetic_order": "antiferromagnetic", "kind_of_order_is_decided_in_this_method": true, "net_moment_μB_per_formula_unit": 0.0, "formation_energy_with_spin_orbit_eV_per_atom": -1.532, "band_gap_with_spin_orbit_eV": 0.24, "dimensions_of_bonding": 3, "is_polar": false, "nearest_neighbours_Å": {"Os–Cl": 2.33, "Ba–Cl": 3.29}, "neighbours": {"Ba": "12 Cl (6 at 3.29 and 6 at 3.47 Å)", "Os": "6 Cl at 2.33 Å [OsCl₆ octahedron]", "Cl": "1 Os at 2.33 Å and 2 Ba at 3.29 and 3.47 Å"}, "lowest_mixture_of_other_formulas": [{"formula": "OsCl4", "space_group": "Cmmm", "share_of_atoms": 0.625, "formation_energy_eV_per_atom": -0.676, "structure_is_from": "the Materials Project"}, {"formula": "BaCl2", "space_group": "Pnma", "share_of_atoms": 0.375, "formation_energy_eV_per_atom": -3.03, "structure_is_from": "the Materials Project"}], "energy_above_that_mixture_meV_per_atom": 19}, "structure": {"cell": {"a": 9.256, "c": 8.154}, "sites": [["Ba", "3a", 0, 0, 0], ["Os", "3b", 0, 0, 0.5], ["Cl", "18h", 0.1171, 0.8829, 0.669]], "relaxed_in": "r²SCAN+rVV10", "before_relaxation": {"source": "a calculated one, made by putting other elements into a structure from the Materials Project or the Crystallography Open Database and relaxing it with the learned potential PET-OMat", "space_group": "R-3m", "cell": {"a": 9.775, "c": 8.07}, "sites": [["Ba", "3a", 0, 0, 0], ["Os", "3b", 0, 0, 0.5], ["Cl", "18h", 0.1119, 0.8881, 0.6716]]}}, "notes_on_the_results": {"notes": ["Through its 12 Cl, Ba shares faces with 2 Os, edges with 6 Ba, and corners with 6 Os. Through its 6 Cl, Os shares faces with 2 Ba, and corners with 6 Ba.", "The crystal's strongest bonds, judged by their lengths, formed chains before its relaxation, and now form a three-dimensional network. A bond that joins them, Ba–Cl, has shortened from 3.75 to 3.47 Å.", "By the formula's charges, its Os has four 5d electrons, and in an octahedron spin–orbit coupling usually leaves such an ion with no moment (J = 0). So the real crystal may well have no moments on Os, and no order of them. In our tests K₂OsBr₆ and Ba₂YIrO₆ kept their moments even with the coupling, though both are really non-magnetic (Warzanowski et al., doi:10.1103/PhysRevB.108.125120, 2023; and Hammerath et al., arXiv:1707.06027, 2017)."], "on_the_method": {"known_error": "On compounds with a large volume per atom in our tests, it missed measured formation enthalpies by 0.06 eV per atom and volumes by 1.7% on average. Its competing phases and elements may have used any of our builds. Put on one zero, their energies agreed within 0.13 meV per atom in nine of ten, but about one magnetic run in fifty ended in another state."}}, "run_times": {"relaxation_and_ground_state": ["r²SCAN+rVV10 single point, 9 runs: from 7 s (8 atoms, 100 k-points, light settings) to 25 s (8 atoms, 250 k-points, spin-polarised) on 4 vCPUs (Intel Xeon), summing to 2.3 min.", "r²SCAN+rVV10 single point, 3 runs (16 atoms, spin-polarised): from 6 s (64 k-points, light settings) to 16 s (5×5×5 k-mesh) on 16 vCPUs, summing to 33 s.", "r²SCAN+rVV10 relaxation (8 atoms, 100 k-points, spin-polarised, 5 steps): 20 s on 16 vCPUs (Intel Xeon).", "r²SCAN+rVV10 single point with band energies, 3 runs (16 atoms, spin-polarised): from 13 s (50 k-points, bands at 11 k-points) to 38 s (5×5×5 k-mesh, bands at 62 k-points) on 16 vCPUs (Intel Xeon), summing to 68 s.", "r²SCAN+rVV10+SOC single point with band energies, 2 runs (16 atoms, 50 k-points): 35 s (bands at 11 k-points) and 41 s (with a search for the band edges over many further k-points) on 16 vCPUs (Intel Xeon).", "Together these used 62 vCPU-minutes."]}}